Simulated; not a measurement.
{"formula": "FeTa2S6", "space_group": "Cm", "property": "piezoelectric response", "method": {"name": "r²SCAN+rVV10, from the Berry phases and stresses of strained cells, the Born charges and the vibrations at Γ, at 0 K, with the response to a field in r²SCAN", "program": "dft", "known_error": "In our tests of r²SCAN on three crystals like wurtzite, d₃₃ was 2 to 20% from the measured one, and a soft crystal's coefficients, or those whose electrons' and atoms' parts largely cancel, can be much further off."}, "notes": ["The coefficients are the independent ones of one domain, in Voigt's notation, with x along a and y in the plane of a and b. e is for a held strain, and d for a free crystal. Both change sign in the inverted crystal.", "The values leave out spin–orbit coupling.", "The remaining notes are on the crystal's structure and ground state.", "The gap in r²SCAN+rVV10 is typically 20 to 30% too narrow, by our tests."], "structure": {"cell": {"a": 5.59, "b": 9.678, "c": 6.384, "beta": 106.78}, "sites": [["Fe", "2a", 0, 0, 0], ["Ta", "4b", -0.0003, 0.3333, 0.0004], ["S", "2a", 0.6031, 0, 0.7535], ["S", "2a", 0.7646, 0, 0.2456], ["S", "4b", 0.0765, 0.1582, 0.754], ["S", "4b", 0.2392, 0.1582, 0.2468]], "relaxed_in": "r²SCAN+rVV10", "starting_structure": "a calculated one, made by putting other elements into a structure from the Materials Project or the Crystallography Open Database and relaxing it with the learned potential PET-OMat"}, "values": {"largest_longitudinal_e_C_per_m2": 0.58, "largest_longitudinal_d_pC_per_N": 4.9, "largest_shear_d_pC_per_N": 9.8, "size_of_hydrostatic_d_pC_per_N": 1.7, "largest_longitudinal_g_mV_m_per_N": 29.7, "largest_thickness_coupling_k2_percent": 1.1, "largest_shear_thickness_coupling_k2_percent": 3.4, "largest_clamped_film_e31f_C_per_m2": 0.79, "largest_harvesting_figure_GPa": 3.8, "e_C_per_m2": {"e11": 0.58, "e12": -0.57, "e13": 0.03, "e15": 0.0, "e24": -0.02, "e26": -0.59, "e31": 0.0, "e32": -0.01, "e33": -0.07, "e35": 0.0}, "d_pC_per_N": {"d11": 4.7, "d12": -4.7, "d13": 0.6, "d15": 1.4, "d24": 0.8, "d26": -9.7, "d31": 0.1, "d32": 0.0, "d33": -1.7, "d35": 0.1}, "elastic_constants_GPa": {"C11": 187, "C12": 65.3, "C13": 12.2, "C22": 187, "C23": 10.9, "C33": 44.2, "C44": 9.7, "C55": 12.6, "C66": 60.6, "C15": -2.1, "C25": 2.5, "C35": 0.1, "C46": 2.4}}, "ground_state": {"method": "r²SCAN+rVV10", "program": "dft", "energy_above_hull_meV_per_atom": 42, "magnetic_order": "none"}, "notes_on_the_results": {"notes": ["The longitudinal e is largest in size along (x, y, z) = (0.50, 0.87, 0.00), at −0.58 C/m². Of that, −0.70 comes from the electrons with the atoms held, and +0.12 from the atoms' shifts, to which the vibration at 181 cm⁻¹ (43% Fe, 33% S and 24% Ta, by kinetic energy) gives +0.15.", "A plate's most nearly longitudinal thickness vibration has a coupling k² of up to 1.1%, with the plate's normal along (x, y, z) = (0.50, 0.87, 0.00). Along it, the static permittivity with the cell held is 18.2, and the stiffness against stretching is 187 GPa. A shear thickness vibration's k² is up to 3.4%, with the normal along b. Its motion is along (x, y, z) = (1.00, 0.00, 0.05), with an e of 0.59 C/m² in size and a stiffness at zero field of 60.7 GPa. The static permittivity along that normal is 18.2.", "In a film that its substrate holds in the plane, the transverse coefficient e₃₁,f, which is the charge on its faces for a stretch in the plane, is up to 0.79 C/m² in size, with the film's normal along (x, y, z) = (0.50, 0.87, 0.00). With that normal, e₃₁,f is +0.79 C/m² for a stretch along (x, y, z) = (0.87, −0.50, 0.01), against +0.05 for one across that. Of the +0.79, +0.94 comes from the electrons with the atoms held, and −0.15 from the atoms' shifts, to which the vibration at 181 cm⁻¹ (43% Fe, 33% S and 24% Ta, by kinetic energy) gives −0.20. The harvesting figure e₃₁,f²/ε is up to 3.8 GPa, with the normal along (x, y, z) = (0.50, 0.87, 0.00), where the film's relative permittivity is 18.4.", "In size, the largest longitudinal d is 4.9 pC/N, along (x, y, z) = (0.50, 0.86, −0.06). The largest voltage coefficient g of a plate with electrodes on its faces, which is d over the free crystal's permittivity, both along its normal, is 29.7 mV m/N, along (x, y, z) = (−0.05, 0.00, 1.00). The largest shear coefficient of any cut is 9.8 pC/N in size, with the field along b, and the shear in a plane that contains the field. The hydrostatic coefficient, which is the polarisation that an equal pressure on all sides gives, is 1.7 pC/N in size."]}, "run_times": {"this_property": ["r²SCAN+rVV10 finite-difference Γ-point phonons with their ground state (9 atoms, 180 k-points): 87 s on 16 vCPUs (AMD EPYC).", "r²SCAN DFPT permittivity and Born charges with their ground state (9 atoms, 180 k-points, further k-points of its own for the field's response): 31 s on 16 vCPUs (AMD EPYC).", "r²SCAN+rVV10 single point with Berry-phase polarisation, 5 runs (9 atoms, 6×6×6 k-mesh): 22 to 44 s each on 4 vCPUs, summing to 3.0 min.", "r²SCAN+rVV10 single point with Berry-phase polarisation, 4 runs (9 atoms, 6×6×6 k-mesh): 10 to 20 s each on 16 vCPUs, summing to 56 s.", "Together these used 59 vCPU-minutes."]}}